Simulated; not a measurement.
{"material": "amorphous Sb₂₁Ag₁₅Te₅₆Se₈", "nominal_atomic_percent": {"Ag": 15.0, "Sb": 21.0, "Se": 8.0, "Te": 56.0}, "how_its_cells_were_made": "The learned potential PET-MAD-S 1.6 cooled 6 melts of about 100 atoms (starting temperature 1000 to 1100 K) at 7.9 to 9 K/ps, under 1 GPa and with its pressure corrected to DFT's, to 45% of their starting temperature, and then to 300 K in a few ps. VASP, in r²SCAN+rVV10 without spin, then relaxed each glass's atoms and volume at 0 K. The melts were cooled under a load, which was chosen to bring six trial glasses near their measured densities. So fast a quench leaves more disorder than a real glass has, and the composition may really crystallise or unmix.", "cell": "Number 5 of 6. One cell's values scatter about the glass's.", "atoms_in_the_cell": {"Ag": 15, "Sb": 21, "Se": 8, "Te": 56}, "structure": {"method": "A learned potential's quench, last relaxed in r²SCAN+rVV10 by our DFT code.", "cubic_cell_side_angstrom": 14.667, "positions_angstrom": {"Ag": [[5.97, 7.16, 11.97], [13.9, 10.94, 12.23], [9.11, 14.39, 7.93], [13.81, 9.38, 3.87], [0.46, 0.64, 12.24], [13.28, 3.55, 0.41], [3.46, 0.5, 1.35], [6.49, 5.53, 9.3], [11.97, 13.79, 7.68], [4.03, 1.63, 6.68], [0.57, 10.27, 0.16], [12.89, 8.39, 14.08], [11.02, 3.6, 13.37], [5.38, 13.65, 2.99], [5.39, 13.83, 5.79]], "Sb": [[9.19, 12.32, 1.42], [2.21, 6.21, 8.09], [13.35, 2.41, 4.6], [12.37, 5.85, 3.27], [9.68, 9.68, 11.8], [7.77, 8.33, 1.49], [1.34, 12.54, 3.55], [6.19, 1.83, 9.68], [1.24, 13.6, 8.05], [11.71, 7.55, 6.71], [1.19, 9.27, 10.32], [4.69, 10.06, 3.33], [6.23, 4.76, 6.25], [11.62, 13.36, 12.93], [9.52, 3.3, 9.32], [1.45, 5.88, 14.34], [5.31, 2.68, 3.36], [13.03, 2.61, 9.43], [4.35, 3.81, 13.26], [9.11, 1.58, 4.31], [6.3, 8.33, 9.18]], "Se": [[13.84, 7.2, 5.18], [0.14, 6.99, 9.46], [11.55, 4.9, 9.38], [14.01, 11.35, 2.3], [3.19, 1.39, 12.62], [11.57, 4.25, 5.17], [8.43, 5.37, 7.48], [7.93, 0.09, 10.44]], "Te": [[4.09, 14.54, 10.09], [11.02, 1.71, 11.43], [7.82, 10.0, 7.19], [3.38, 8.84, 8.48], [11.82, 12.89, 3.76], [3.96, 4.81, 9.95], [2.0, 1.86, 8.46], [10.17, 12.22, 10.64], [11.01, 1.67, 7.3], [14.64, 4.19, 2.76], [13.8, 5.07, 12.81], [3.99, 7.06, 1.47], [1.04, 12.63, 13.21], [11.3, 1.34, 2.48], [12.46, 8.84, 11.44], [10.24, 7.32, 0.39], [0.28, 3.64, 7.1], [4.69, 12.61, 8.12], [5.1, 0.01, 13.83], [9.51, 13.51, 5.22], [7.12, 10.71, 0.21], [10.51, 3.84, 1.42], [10.2, 6.22, 12.37], [2.57, 10.31, 5.11], [0.66, 3.29, 11.27], [13.61, 0.73, 14.57], [6.78, 1.53, 6.87], [0.74, 0.46, 2.01], [2.82, 6.71, 4.84], [3.24, 9.52, 14.19], [11.53, 10.26, 5.84], [3.57, 12.03, 1.55], [10.29, 9.27, 2.99], [6.74, 2.31, 13.22], [9.32, 8.41, 9.23], [7.87, 4.88, 11.71], [6.14, 6.26, 14.58], [7.31, 0.78, 2.21], [6.28, 9.88, 11.47], [0.36, 10.64, 7.79], [9.29, 14.4, 14.15], [6.79, 11.63, 4.6], [0.05, 7.75, 1.29], [9.63, 7.2, 4.81], [3.51, 3.38, 1.31], [3.18, 0.31, 4.37], [3.34, 11.46, 12.02], [7.28, 4.69, 3.61], [7.47, 12.41, 8.99], [2.81, 7.44, 12.32], [13.91, 14.15, 9.94], [3.1, 3.92, 5.07], [14.2, 13.9, 5.74], [5.31, 7.58, 5.77], [11.28, 11.06, 14.61], [12.33, 11.15, 8.37]]}}, "density": {"method": "The volume that VASP's r²SCAN+rVV10 gave after the learned potential's quench.", "known_error": "It was about 4% under the measured density in 32 chalcogenide glasses and films.", "g_per_cm3": 6.29}, "thermal_conductivity": {"method": "Calculated by the harmonic theory of Allen and Feldman, in r²SCAN+rVV10 without spin, by our plane-wave PAW DFT code. That relaxed the cell's atoms again at its volume, to 0.003 eV/Å, and found its force constants by perturbation theory, at 420 eV and Γ. They were interpolated to 4×4×4 wavevectors. The long-ranged forces of the Born charges are left out in this cell, where the filled and empty levels at that k-point, which may be a defect's, lie within 0.5 eV, and the levels there are smeared by 0.05 eV. A mode's diffusivity sums its couplings to the others by the heat flux, and we gave that sum's delta function a Gaussian's standard deviation of 0.28 meV, which is four spacings of the lower half of the modes. The modes have Bose–Einstein statistics, and the structure is frozen at every temperature. Anharmonicity, the long free paths of sound waves, any electrons' heat and a film's interfaces are left out.", "known_error": "It usually reads low, and it failed its check on changes. For about 35 chalcogenide glasses and films at room temperature, it gave a median of about 0.75 of the measured value, and 0.6 to 1.15 for eight in ten. Most bulk selenides read about 0.7, as did Ge₂Sb₂Te₅, the best-measured film, while one laboratory's films and two Te-rich glasses mostly read high. It followed the changes among bulk Ge–Ga–Se glasses, but among like tellurides it did worse than assuming none. Other temperatures are unchecked, and many such glasses soften or crystallise below 600 K.", "cautions": ["Some of these results are doubtful; see the notes after them."], "at_300_k_w_per_m_k": 0.169, "along_x_y_and_z_at_300_k_w_per_m_k": [0.164, 0.166, 0.177], "by_temperature_w_per_m_k": {"100 K": 0.159, "150 K": 0.165, "200 K": 0.167, "250 K": 0.168, "300 K": 0.169, "400 K": 0.17, "500 K": 0.17, "600 K": 0.17}, "notes_on_the_results": {"cautions": ["In this cell, some interpolated modes away from Γ are imaginary, and are left out."]}}, "run_times": ["r²SCAN+rVV10 relaxation, perturbation theory and Allen–Feldman sums in our DFT code (100 atoms): 4,804 s on 16 vCPUs (AMD EPYC)."]}